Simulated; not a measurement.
{"formula": "Pb3O4", "space_group": "P4_2/mbc", "property": "relaxed structure and ground state", "method": {"name": "r²SCAN", "program": "ABINIT 10.8.3", "in_general": "The crystal is relaxed with density functional theory in ABINIT, a plane-wave PAW code, using r²SCAN, a meta-GGA functional, with spin. DFT starts from a learned potential's guess (PET-MAD or PET-OMat) where that lies near the starting structure, and from the starting structure too where the guess goes far. A few collinear magnetic orders are tried wherever a moment survives, and the relaxation keeps the starting symmetry unless such an order lowers it. All this is at 0 K, for perfectly ordered crystals, without zero-point energy, spin–orbit coupling, a Hubbard U or long-range dispersion forces. ABINIT's PAW files are the JTH set, which was made with PBE.", "caveats": ["Spin–orbit coupling, which is left out, may narrow this gap. In our tests on 186 insulators with lead, pooled over methods from PBE and r²SCAN to hybrids and G₀W₀, it took 0.3 eV off the gap in the median, and up to 1.4.", "With this program's PAW files, the formation energies of some oxides, nitrides and fluorides lay 0.04 to 0.07 eV per atom from another program's in tests."]}, "structure": {"cell": {"a": 8.912, "c": 6.65}, "sites": [["Pb", "4d", 0, 0.5, 0.25], ["Pb", "8h", 0.145, 0.1638, 0], ["O", "8g", 0.3288, 0.8288, 0.25], ["O", "8h", 0.0943, 0.6346, 0]], "relaxed_in": "r²SCAN", "starting_structure": "a measured one from the Crystallography Open Database", "before_relaxation": {"space_group": "P4_2/mbc", "cell": {"a": 8.811, "c": 6.563}, "sites": [["Pb", "4d", 0, 0.5, 0.25], ["Pb", "8h", 0.14, 0.163, 0], ["O", "8g", 0.329, 0.829, 0.25], ["O", "8h", 0.096, 0.637, 0]]}}, "values": {"volume_Å3_per_atom": 18.86, "density_g_per_cm3": 8.62, "formation_energy_eV_per_atom": -1.14, "band_gap_eV": 1.49, "least_direct_gap_eV": 1.57, "magnetic_order": "none"}, "measured": ["Measured at 293 K: a = 8.811 Å and c = 6.563 Å (Gavarri and Weigel, Journal of Solid State Chemistry, 1975; COD 9012124). The relaxed volume is 3.7% larger. In the measured cell, the relaxed fractional coordinates put every atom within 0.05 Å of its measured place."], "notes_on_the_results": {"notes": ["Relaxed Pb₃O₄: space group P4_2/mbc, 28 atoms in the primitive cell, 18.86 Å³ per atom, 8.62 g/cm³", "Neighbours: Pb1 has 6 O (2 at 2.16 and 4 at 2.22 Å) [PbO₆ octahedron, angles 83 to 99°]. Pb2 has 4 O (2 at 2.23, 1 at 2.34 and 1 at 2.79 Å) [PbO₄, all to one side, with angles of 70, 88, 96 and 146°]. O1 has 3 Pb (1 at 2.16 and 2 at 2.23 Å). O2 has 4 Pb (2 at 2.22, 1 at 2.34 and 1 at 2.79 Å). The shortest Pb–Pb distance is 3.33 Å.", "Formation energy: −1.140 eV per atom, from fcc Pb (space group Fm-3m) and O₂ molecules.", "Magnetism: no moments survive from a start with parallel spins.", "Band gap (r²SCAN): 1.49 eV, indirect, from M to Γ. The least direct gap is 1.57 eV, at Γ. Spin–orbit coupling, which is left out, may narrow this gap. In our tests on 186 insulators with lead, pooled over methods from PBE and r²SCAN to hybrids and G₀W₀, it took 0.3 eV off the gap in the median, and up to 1.4."]}, "run_times": {"this_calculation": ["ABINIT, r²SCAN single point, 2 runs (28 atoms): 15 min (8 k-points, spin-polarised, light settings) and 20 min (54 k-points) on 16 vCPUs (AMD EPYC).", "The learned potential PET-OMat, finite-difference Hessian to precondition DFT's relaxation (28 atoms): 14 s on 4 vCPUs (Intel Xeon).", "ABINIT, r²SCAN relaxation (28 atoms, 8 k-points, 3 steps): 31 min on 16 vCPUs (AMD EPYC).", "ABINIT, r²SCAN single point with band energies (28 atoms, 16 k-points, bands at 81 k-points): 29 min on 16 vCPUs (AMD EPYC).", "Together these used 25 vCPU-hours."]}}